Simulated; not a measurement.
{"formula": "Ba7Fe(BO3)6", "space_group": "R-3", "property": "magnetic moments under pressure", "method": {"name": "r²SCAN+U (U = 2.5 eV on Fe), from cells of slightly less and more volume with the shape and atoms relaxed, at 0 K", "program": "dft", "known_error": "In our tests of r²SCAN on three strongly magnetic metals, the net moment's fall with pressure was within 12% of the measured one in two of them, but three times too small in YFe₂, and in 29 crystals whose d ln m/d ln V was 1 or more, another meta-GGA found no magnetic order in half, and typically differed by a factor of two in the rest."}, "notes": ["The remaining notes are on the crystal's structure and ground state.", "r²SCAN+U can choose the wrong magnetic order, or give one to a crystal that really has none."], "caution": "The crystal's structure or ground state is in some doubt; see the notes after the results.", "structure": {"cell": {"a": 13.056, "c": 9.61}, "sites": [["Ba", "3a", 0, 0, 0], ["Ba", "18f", 0.0425, 0.471, 0.3013], ["Fe", "3b", 0, 0, 0.5], ["B", "18f", 0.059, 0.1914, 0.2531], ["O", "18f", 0.0072, 0.254, 0.2057], ["O", "18f", 0.0367, 0.1479, 0.3893], ["O", "18f", 0.0395, 0.8645, 0.1712]], "relaxed_in": "r²SCAN+U (U = 2.5 eV on Fe)", "starting_structure": "a guess, made by putting other elements into another crystal's structure, and relaxing or resizing it with learned potentials"}, "values": {"log_moment_slope_with_log_volume": 0.34, "hydrostatic_bulk_modulus_GPa": 64.6}, "ground_state": {"method": "r²SCAN+U", "program": "dft", "energy_above_hull_meV_per_atom": 5, "magnetic_order": "ferromagnetic", "kind_of_order_is_decided_in_this_method": false}, "notes_on_the_results": {"notes": ["With 2% less and more volume (steps of 0.02 in ln V), and the shape and atoms relaxed, in the same magnetic order, the pressure changes by +1.36 and −1.22 GPa, which is a bulk modulus of 64.6 GPa. Each 1% of volume changes a by 0.43% and c by 0.13%.", "The integral of the spin density's size, which is 0.17 μB per atom, changes by −0.72% when squeezed and by +0.63% when stretched, so d ln m/d ln V is 0.34. The net moment doesn't change.", "The remaining notes are on the crystal's structure and ground state.", "The magnetic order is undecided, since the lowest states are too close to rank with confidence.", "The Fe ions lie on a symmetry axis and, by a rough count from the net moment, may have their d level partly filled. Uniform strains that split it led to no clearly lower state, but no run started from a Jahn–Teller distortion that alternates from ion to ion. So r²SCAN+U could have missed a gap that needs such a distortion, or an order of the orbitals or charges.", "The ground state's Fermi level lies less than 0.1 eV below a gap of about 2.4 eV, with 1 hole between them for every 32 atoms. A functional without exact exchange, or a high symmetry, can spread out a carrier that the real crystal traps.", "The crystal comes out as a metal with its U, which suits insulators: a U favours moments, and an order of charges or orbitals that would open a gap can be missed."]}, "run_times": {"this_property": ["r²SCAN+U relaxation in a fixed cell, 5 runs (32 atoms, 6×6×6 k-mesh, spin-polarised): from 76 s (3 steps) to 3.5 min (5 steps) on 16 vCPUs (AMD EPYC), summing to 10 min."]}}